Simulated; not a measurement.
{"formula": "BiF5", "space_group": "C2/c", "property": "orbital make-up of the electronic states", "method": {"name": "r²SCAN+rVV10, with Löwdin's projections of the states", "program": "our DFT code", "known_error": "In our tests on 61 crystals, our DFT code and VASP agreed within 0.05 eV on a centre and 1 point on a share nine times in ten, but another choice of orbitals often changes a share by 10 to 60% of itself, and typically moves a centre by 0.1 eV, or by 0.3 for an early metal's d and 0.7 for a metal's p."}, "notes": ["Our DFT code projects the states on free atoms' orbitals, made orthogonal by Löwdin's method, and our own script averages over energy, so counts and shares are approximate.", "A shell's centre is the mean energy of the middle 80% of its filled states, over all its element's atoms, and its marks are the means around their 10% and 90% points. Its count includes its share of the bonds, so a formally empty shell has one too.", "What a shell has below the lowest energy that is counted, as in the 2s bands of N, O and F, is left out, so its count can be short.", "Energies are from the valence-band top, and states are counted down to −12 eV, or −17 for Bi 6s. A shell may have gaps between its marks, so its centre is a mean and needn't be a level. Weight in a distant band can pull a mark far out, and the centre too.", "The shares of the highest filled and the lowest empty state are means over any states that are degenerate with them. Those within 0.3 eV can differ, since a flatter band nearby can outweigh that state.", "The rest of the states lies in shells that aren't named, such as most elements' outer s, or in no orbital, as between the atoms.", "These states are calculated without spin–orbit coupling, which would split Bi 6p.", "The remaining notes are on the crystal's structure and ground state.", "The gap of a halide in r²SCAN+rVV10 is typically 25 to 35% too narrow, by our tests."], "caution": "The crystal's structure or ground state is in some doubt; see the notes after the results.", "structure": {"cell": {"a": 9.681, "b": 4.891, "c": 7.96, "beta": 115.15}, "sites": [["Bi", "4a", 0, 0, 0], ["F", "4e", 0, 0.1624, 0.25], ["F", "8f", 0.0952, 0.3296, 0.9542], ["F", "8f", 0.2025, 0.1582, 0.6457]], "relaxed_in": "r²SCAN+rVV10", "starting_structure": "a calculated one from the Materials Project"}, "values": {"filled_shells": {"Bi 6s": {"electrons_per_atom": 0.9, "centre_eV": -7.78, "lower_mark_eV": -8.3, "upper_mark_eV": -6.7}, "Bi 6p": {"electrons_per_atom": 0.8, "centre_eV": -3.21, "lower_mark_eV": -4.6, "upper_mark_eV": -1.5}, "F 2p": {"electrons_per_atom": 5.5, "centre_eV": -1.33, "lower_mark_eV": -3.6, "upper_mark_eV": -0.2}}, "shares_within_0.3_eV_of_the_valence_band_top_percent": {"F 2p": 99, "the rest": 1}, "shares_within_0.3_eV_of_the_conduction_band_bottom_percent": {"F 2p": 56, "Bi 6s": 39, "Bi 6p": 1, "the rest": 4}, "shares_of_the_highest_filled_state_percent": {"F 2p": 100}, "shares_of_the_lowest_empty_state_percent": {"F 2p": 56, "Bi 6s": 40, "the rest": 4}}, "ground_state": {"method": "r²SCAN+rVV10", "program": "our DFT code", "energy_above_hull_meV_per_atom": 7, "magnetic_order": "none"}, "notes_on_the_results": {"notes": ["The remaining notes are on the crystal's structure and ground state.", "The crystal's relaxation moved far from the starting structure.", "The crystal lies 7 meV per atom above another structure of this formula, a measured one (COD 1537392) in space group I4/m."]}, "run_times": {"this_property": ["Our DFT code, r²SCAN+rVV10 single point with density of states (12 atoms, 6×6×6 k-mesh, 13×13×13 k-mesh for the density of states): 36 s on 16 vCPUs (AMD EPYC)."]}}